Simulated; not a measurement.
{"step": "Ti(N(CH3)2)2Cl2* + AlCl2* → Ti(N(CH3)2)2Cl* + AlCl3*", "face": "γ-TiAl(110)", "about": "Part of a network of reactions for the thermal atomic layer deposition of TiAl on itself. The slab was cut from the crystal at rev-vdW-DF2's lattice (a = 2.808, c = 4.064 Å), and is 8.4 Å thick, with its lowest 57% of atoms held and Al outermost. Its indices are those of the usual four-atom cell, whose a is √2 times that one. In rev-vdW-DF2 it had the lowest surface energy, by only 1 to 3%, of 8 endings of 5 low-index faces that aren't polar, each in its smallest cell, at chemical potentials midway between those of the film's equilibria with its two neighbouring solids. In rev-vdW-DF2's tests of this slab with Cl, CO and an adatom, a finer k-mesh than the energies' moved an energy of adsorption by up to 0.02 eV (1.3%), a wider cell (where the site was the same) by 0.02 eV (1.4%), and more held layers by 0.09 eV (6.0%), where the percentages are of those energies' mean size. The film is taken to be this form of the crystal, though it may grow in another, or be amorphous. The clean slab has no moment in rev-vdW-DF2, but r²SCAN+rVV10 has a magnetic state that is 5 meV an atom lower, which isn't used.", "method": "Plane-wave PAW DFT in our DFT code. rev-vdW-DF2 made the structures and vibrations, from starts that learned potentials proposed, and r²SCAN+rVV10, optB88-vdW and RPBE are single points on those structures. optB88-vdW is close kin to rev-vdW-DF2, so their agreement shows little, and RPBE has no dispersion, so it binds large fragments too weakly. A star marks what is adsorbed. Each fragment is alone in its cell on a clean face, where a film that grows is crowded and rough. Energies are electronic, with no zero-point energy unless they say so. The slab is Al64Ti48, with its lowest 64 atoms held, in a cell of 1.83 nm² by 25 Å, with a dipole correction. Its k-mesh is 2×2 shifted for structures and 2×2 shifted for energies, which are extrapolated from a Gaussian smearing of 0.2 eV. Each energy had a search for lower electronic states. rev-vdW-DF2's also tested for a magnet, and the other methods have spin only where it found one. Wavenumbers are with the slab held still, so by the reduced mass the stretch of a bond to one of its atoms is too low, by up to about half where that atom is much the lighter. Reactants and products are each at their lowest found, and apart, from runs that aren't among those timed here. For a metal complex that any cycle doses, a whole silane, H2, O2, O3 and N2O, that is only among the forms in which it lands from the gas. Atoms count as bonded within 1.22 times the sum of their covalent radii plus 0.1 Å, and hollows of different stacking aren't told apart.", "search": "The learned potential PET-MAD began 18 scans and 40 guesses with the bonds half made, and refined the lowest, which it also tried at 24 other places. Another learned potential climbed from 32 copies of the lowest tops. DFT tried 4 of the lowest paths, and a lower one may exist. Moves between sites and conformers are taken to be faster than the step. One calculator jumped between all these structures, which is the likely cause of any warning on its trajectory's energy.", "known_errors": ["Against 15 barriers of small molecules on Ru, Rh, Ir and NiAl, derived from measurements (three are those of functionals that match molecular beams, one of them RPBE), the mean absolute error was 0.41 eV (46% of the mean size) in rev-vdW-DF2, 0.50 (55%) in r²SCAN+rVV10, 0.35 (39%) in optB88-vdW and 0.16 (18%) in RPBE. On average rev-vdW-DF2 put the 7 from the gas 0.56 eV (77%) too low, the 5 splittings on the surface 0.29 eV (31%) too low and the 3 recombinations 0.28 eV (22%) too high. In rev-vdW-DF2, 29 differences between them of over 0.2 eV (0.87 on average) were 58% off, and 86% had the right sign. So rev-vdW-DF2 missed our pass mark (0.2 eV and 25%, with differences under 50% off and 85% right in sign). RPBE met it. Trends between faces are barely tested. No measured case had a halogen, a precursor or a large ligand, or was on Mo or a silicide.", "In all 26 whole reactions that were checked against tabulated enthalpies (of metal halides, carbonyls and RuO₄), all four methods put the way from the gaseous precursor to the film too far uphill, by a mean 1.6 to 1.9 eV a molecule (47% to 57% of the mean size). Their spread doesn't show this error, and how it's shared among the steps is unknown.", "A random 162 steps were searched again on PET-MAD alone, about three times as hard and from another seed. In rev-vdW-DF2 its top was over 0.1 eV lower (about 14% of a typical barrier) in 24, and that much higher in 11. Only 10 of the lower ones were converged saddles that lead to the products, and those were at most 0.5 eV lower.", "As a test of the program alone, VASP made r²SCAN+rVV10 single points on the same structures for 1099 steps of smaller fragments without spin. Its barriers differed from our DFT code's by a mean 0.004 eV (0.6% of their mean size), and by at most 0.03."], "outcome": "The top is a saddle that was converged on DFT's forces, with a negative curvature along its mode. DFT relaxations from its two sides gave the structures before and after it. Those could stop at 0.05 eV/Å, so either may be a shelf and no true minimum.", "top_above_the_reactants_eV": {"rev-vdW-DF2": 0.46, "r²SCAN+rVV10": 0.49, "optB88-vdW": 0.45, "RPBE": 0.56, "range": "0.11 eV, 22% of their mean size (0.04 eV without RPBE)"}, "reaction_energy_eV": {"rev-vdW-DF2": 0.1, "r²SCAN+rVV10": 0.08, "optB88-vdW": 0.08, "RPBE": -0.14, "range": "0.24 eV, of values near zero (0.02 eV without RPBE)", "signs": "differ, but only by RPBE's"}, "rates": {"about": "By transition-state theory, at kT/h over the highest in free energy of the top and the two sides, with no tunnelling, diffusion or count of equivalent paths. Where two fragments meet, a constant is per site, and is to be multiplied by both coverages. The adsorbate's atoms vibrate harmonically on a rigid slab, with imaginary modes and those under 50 cm⁻¹ raised to that, which understates the entropy of what is loosely bound.", "°C": [200, 300, 400], "forward": {"rev-vdW-DF2_zero_point_change_to_the_top_eV": -0.02, "rev-vdW-DF2_prefactor_over_the_top_at_300_°C_per_s": "2.3e+12", "log10_rate_constant_per_s": {"rev-vdW-DF2": [7.6, 8.4, 9.0], "r²SCAN+rVV10": [7.3, 8.2, 8.9], "optB88-vdW": [7.7, 8.6, 9.2], "RPBE": [6.6, 7.6, 8.3], "range": [1.1, 1.0, 0.9], "range_without_RPBE": [0.4, 0.4, 0.3]}}, "backward": {"rev-vdW-DF2_zero_point_change_to_the_top_eV": 0.03, "rev-vdW-DF2_prefactor_over_the_top_at_300_°C_per_s": "1.8e+11", "log10_rate_constant_per_s": {"rev-vdW-DF2": [7.1, 7.8, 8.3], "r²SCAN+rVV10": [6.6, 7.4, 8.0], "optB88-vdW": [7.0, 7.8, 8.3], "RPBE": [3.6, 4.9, 5.8], "range": [3.5, 2.9, 2.5], "range_without_RPBE": [0.5, 0.4, 0.3]}}}, "in_rev-vdW-DF2": {"apart": {"Ti(N(CH3)2)2Cl2*": "Ti to 4 Al and 1 Ti; N to 1 Al (×2); Cl to 1 Al (×2)", "AlCl2*": "Al to 4 Al and 1 Ti; Cl to 1 Al (×2)", "AlCl3*": "Al to 4 Al and 1 Ti; Cl to 1 Al (×2)", "Ti(N(CH3)2)2Cl*": "Ti to 4 Al and 1 Ti; N to 1 Al (×2)"}, "along_the_path": {"before": {"eV_against_the_top_on_the_structures_mesh": -0.48, "parting_Ti1–Cl21_Å": 2.37, "forming_Cl21–Al22_Å": 3.3, "bonded": "Ti to 4 Al and 1 Ti; N to 1 Al (×2); Cl to 1 Al (×3); Al to 4 Al and 1 Ti"}, "top": {"eV_against_the_top_on_the_structures_mesh": 0.0, "parting_Ti1–Cl21_Å": 3.3, "forming_Cl21–Al22_Å": 2.35, "bonded": "Ti to 4 Al and 1 Ti; N to 1 Al (×2); Cl to 1 Al (×3); Al to 4 Al and 1 Ti"}, "after": {"eV_against_the_top_on_the_structures_mesh": -0.42, "parting_Ti1–Cl21_Å": 4.78, "forming_Cl21–Al22_Å": 2.22, "bonded": "Ti to 4 Al and 1 Ti; N to 1 Al (×2); Cl to 1 Al (×3); Al to 4 Al and 1 Ti"}}, "at_the_top": {"bonds_to_the_slab_Å": {"Ti1–Ti(s)": [2.75], "Ti1–Al(s)": [2.85, 2.86, 2.88, 3.0], "N6–Al(s)": [1.98], "N15–Al(s)": [1.99], "Cl20–Al(s)": [2.41], "Cl21–Al(s)": [2.69], "Al22–Ti(s)": [2.7], "Al22–Al(s)": [2.85, 2.87, 2.9, 2.96], "Cl24–Al(s)": [2.39]}, "own_bonds_Å": {"Ti1–N6": 2.23, "C2–N6": 1.48, "N6–C7": 1.48, "Ti1–N15": 2.19, "C11–N15": 1.48, "N15–C16": 1.48, "Ti1–Cl20": 2.4, "Cl21–Al22": 2.35, "Al22–Cl23": 2.2, "Al22–Cl24": 2.38}, "bader_charge_e": -2.3, "bader_charges_e": {"Ti1": 1.22, "C2": 0.29, "N6": -1.36, "C7": 0.29, "C11": 0.28, "N15": -1.35, "C16": 0.3, "Cl20": -0.74, "Cl21": -0.83, "Al22": 1.26, "Cl23": -0.82, "Cl24": -0.87}, "work_function_eV": {"clean": 4.27, "with_it": 4.3}, "d_band_centre_of_the_bonded_atoms_when_clean_eV": 1.13, "largest_move_of_a_slab_atom_Å": 0.21, "wavenumbers_cm-1": "61i 52 64 72 78 87 105 110 120 125 141 147 159 169 178 182 192 197 212 220 236 241 258 266 288 291 293 304 309 315 329 399 411 412 505 523 882 886 1006 1014 1066 1069 1085 1087 1120 1121 1189 1197 1382 1385 1412 1413 1417 1421 1435 1436 1438 1444 1451 1452 2854 2862 2898 2900 2925 2933 2948 2952 3028 3029 3032 3074", "structure_Å": "Ti1 0.00 0.00 1.57; C2 2.92 -0.53 2.69; H3 2.84 -1.45 2.10; H4 2.63 -0.76 3.73; H5 3.98 -0.21 2.71; N6 2.08 0.56 2.14; C7 2.41 1.77 2.93; H8 3.50 1.86 3.04; H9 1.97 1.72 3.95; H10 2.05 2.68 2.44; C11 -2.77 0.84 2.66; H12 -2.42 1.07 3.69; H13 -3.86 0.67 2.72; H14 -2.59 1.71 2.02; N15 -2.09 -0.36 2.14; C16 -2.53 -1.50 2.98; H17 -3.63 -1.50 3.05; H18 -2.12 -1.43 4.00; H19 -2.22 -2.46 2.54; Cl20 0.38 -2.21 2.43; Cl21 -0.45 3.10 2.62; Al22 0.09 5.08 1.46; Cl23 -0.95 6.59 2.68; Cl24 2.20 5.46 2.47; Ti(s) -0.04 0.06 -1.18; Al(s) 2.33 0.91 0.21; Al(s) -2.40 -0.74 0.21; Al(s) 0.01 2.57 0.02; Al(s) -0.10 -2.46 0.08; Ti(s) 0.10 5.03 -1.24; Al(s) 2.47 5.90 0.14; Al(s) 0.13 7.54 0.00; Al(s) -2.29 4.18 -0.07"}}, "notes": ["Whatever has over nine atoms other than H is in a wider cell than the rest. Each energy is taken against its own cell's clean slab."], "run_times": ["a search for a fragment's poses with the learned potential PET-MAD (133 atoms): 1,785 s on 16 vCPUs (AMD EPYC).", "a search for a step's saddles with the learned potential PET-MAD (136 atoms): 3,332 s on 16 vCPUs (Intel Xeon).", "rev-vdW-DF2 search for a saddle and its ends in our DFT code, with the learned potential PET-MAD choosing the steps, 2 runs (136 atoms): 823 to 3,717 s each on 16 vCPUs (AMD EPYC, Intel Xeon).", "rev-vdW-DF2 relaxation of a slab in our DFT code (112 atoms): 58 s on 16 vCPUs (AMD EPYC).", "rev-vdW-DF2 single point on a slab in our DFT code, with a search for lower electronic states, 3 runs (112 to 136 atoms): 33 to 1,088 s each on 16 vCPUs (AMD EPYC, Intel Xeon).", "r²SCAN+rVV10 single point on a slab in our DFT code, with a search for lower electronic states, 2 runs (112 to 136 atoms): 116 to 305 s each on 16 vCPUs (AMD EPYC, Intel Xeon).", "optB88-vdW single point on a slab in our DFT code, with a search for lower electronic states, 2 runs (112 to 136 atoms): 47 to 92 s each on 16 vCPUs (AMD EPYC, Intel Xeon).", "RPBE single point on a slab in our DFT code, with a search for lower electronic states, 2 runs (112 to 136 atoms): 26 to 125 s each on 16 vCPUs (AMD EPYC, Intel Xeon).", "searches for saddles and their ends with a learned potential, and not DFT (136 atoms): 32 s on one shared H100.", "rev-vdW-DF2 force constants of an adsorbate by finite differences in our DFT code, 4 runs (136 atoms): 794 to 970 s each on 16 vCPUs (AMD EPYC)."]}